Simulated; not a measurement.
{"formula": "Ni12ZnGa3", "space_group": "P4/mmm", "property": "relaxed structure and formation energy", "method": {"name": "r²SCAN", "program": "dft", "known_error": "On magnetic metals in our tests, it missed measured formation enthalpies by 0.08 eV per atom and volumes by 2% on average. Its competing phases and elements may have used any of our builds. Put on one zero, their energies agreed within 0.13 meV per atom in nine of ten, but about one magnetic run in fifty ended in another state."}, "notes": ["A learned potential took the relaxation's first steps, and DFT finished it. No distortion of lower symmetry was looked for, except any that an order of spins or orbitals brings, so the crystal may be unstable against one.", "The hull is built from a list of measured and predicted phases of these elements, in the same method. Most of those were relaxed by a learned potential and then loosely by DFT, which in a few left the potential's cell as it was.", "In our tests the cohesive energies of 22 transition metals missed by 0.4 eV per atom on average, and a compound carries its elements' errors in proportion.", "The states at the Fermi level are averaged over about 0.1 eV.", "A label such as Ni1 counts that element's sites, in the structure's order.", "The formation energy is relative to ferromagnetic fcc Ni, hcp Zn and α-Ga.", "Our list of phases has no other structure of this formula, so none was compared.", "r²SCAN can give a metal moments that are too large, or that the real one lacks, and can choose the wrong order."], "structure": {"cell": {"a": 3.54, "c": 14.132}, "sites": [["Ni", "1a", 0, 0, 0], ["Ni", "1b", 0, 0, 0.5], ["Ni", "2g", 0, 0, 0.2501], ["Ni", "4i", 0, 0.5, 0.1249], ["Ni", "4i", 0, 0.5, 0.3747], ["Zn", "1c", 0.5, 0.5, 0], ["Ga", "1d", 0.5, 0.5, 0.5], ["Ga", "2h", 0.5, 0.5, 0.2491]], "relaxed_in": "r²SCAN", "before_relaxation": {"source": "a calculated one from the Alexandria database", "space_group": "P4/mmm", "cell": {"a": 3.585, "c": 14.295}, "sites": [["Ni", "1a", 0, 0, 0], ["Ni", "1b", 0, 0, 0.5], ["Ni", "2g", 0, 0, 0.2501], ["Ni", "4i", 0, 0.5, 0.1251], ["Ni", "4i", 0, 0.5, 0.3748], ["Zn", "1c", 0.5, 0.5, 0], ["Ga", "1d", 0.5, 0.5, 0.5], ["Ga", "2h", 0.5, 0.5, 0.2496]]}}, "values": {"formation_energy_eV_per_atom": -0.234, "energy_above_hull_meV_per_atom": 6, "cohesive_energy_eV_per_atom": 4.35, "band_gap_eV": 0.0, "states_at_fermi_level_per_eV_per_atom": 0.54, "unenhanced_sommerfeld_coefficient_mJ_per_K2_per_mol_of_atoms": 1.27, "density_g_per_cm3": 9.18, "volume_Å3_per_atom": 11.07, "magnetic_order": "ferromagnetic", "kind_of_order_is_decided_in_this_method": true, "net_moment_μB_per_formula_unit": 4.31, "dimensions_of_bonding": 3, "is_polar": false, "nearest_neighbours_Å": {"Ni–Ga": 2.49, "Ni–Ni": 2.5, "Ni–Zn": 2.5}, "neighbours": {"Ni1": "8 Ni at 2.50 Å and 4 Zn at 2.50 Å [cuboctahedron]", "Ni2, Ni3 and Ni5": "4 Ga at 2.50 to 2.51 Å and 8 Ni at 2.50 Å [cuboctahedron]", "Ni4": "2 Ga at 2.49 Å, 8 Ni at 2.50 Å and 2 Zn at 2.50 Å [cuboctahedron]", "Zn": "12 Ni at 2.50 Å [cuboctahedron]", "Ga1 and Ga2": "12 Ni at 2.49 to 2.51 Å [cuboctahedron]"}, "shortest_distances_of_other_pairs_Å": {"Zn–Ga": 3.52, "Zn–Zn": 3.54, "Ga–Ga": 3.54}, "lowest_mixture_of_other_formulas": [{"formula": "Ni3Ga", "space_group": "Pm-3m", "share_of_atoms": 0.75, "formation_energy_eV_per_atom": -0.278, "structure_is_from": "the Materials Project"}, {"formula": "NiZn", "space_group": "P4/mmm", "share_of_atoms": 0.125, "formation_energy_eV_per_atom": -0.254, "structure_is_from": "the Materials Project"}, {"formula": "Ni", "share_of_atoms": 0.125}], "energy_above_that_mixture_meV_per_atom": 6}, "notes_on_the_results": {"notes": ["The relaxed crystal is itself among the listed phases, one from Alexandria."]}, "run_times": {"relaxation_and_ground_state": ["The learned potential PET-OMat, first guess at the structure, which DFT may not use (16 atoms): 10 s on 4 vCPUs (AMD EPYC).", "r²SCAN single point, 19 runs (16 atoms): from 12 s (196 k-points, light settings) to 60 s (196 k-points, spin-polarised, light settings) on 4 vCPUs (AMD EPYC), summing to 9.2 min.", "r²SCAN single point, 18 runs (spin-polarised): from 27 s (32 atoms, 100 k-points, light settings) to 63 s (16 atoms, 1,176 k-points) on 16 vCPUs (AMD EPYC), summing to 11 min.", "r²SCAN relaxation (16 atoms, 256 k-points, spin-polarised, 6 steps): 24 s on 16 vCPUs (AMD EPYC).", "r²SCAN single point, 2 runs (16 atoms, 196 k-points, spin-polarised, light settings): 2.3 to 4.4 min each on 16 vCPUs (AMD EPYC).", "r²SCAN single point (16 atoms, 196 k-points, spin-polarised, light settings): 60 s on 4 vCPUs (AMD EPYC).", "r²SCAN single point, with its SCF unconverged (16 atoms, 196 k-points, spin-polarised, light settings): 4.7 min on 4 vCPUs (AMD EPYC).", "r²SCAN single point with band energies (16 atoms, 1,176 k-points, bands at 141 k-points, spin-polarised): 55 s on 16 vCPUs (AMD EPYC).", "Together these used 6.0 vCPU-hours."]}}